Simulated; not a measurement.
{"formula": "BaZnB2O5", "space_group": "C2", "property": "quasiparticle band gap", "method": {"name": "G₀W₀ from r²SCAN with the DFT code's correction for the incomplete basis and the self-energy's off-diagonal terms, without phonons or spin–orbit coupling, but for the values that name the coupling", "program": "The DFT code, with the basis correction and the off-diagonal terms from", "known_error": "In our tests on 8 compounds of Zn, G₀W₀ from r²SCAN with the basis correction and the self-energy's diagonal alone missed 4 measured band gaps by 0.3 eV on average (by 11% in the median) and by 0.6 at worst, and was too wide in 3 and too narrow in 1. It lay from 0.13 eV below to 1.20 eV above the 4 measured optical gaps, which excitons can lower, and differed from them by 18% in the median. Spin–orbit coupling was included in those tests. This record also has the off-diagonal terms, which usually narrow the gaps of Zn's oxides. With them and with spin–orbit coupling, in 3 compounds of Zn, G₀W₀ from r²SCAN missed 3 measured band gaps by 0.2 eV on average (by 9% in the median) and by 0.3 at worst, and was too wide in 2 and too narrow in 1."}, "notes": ["For the gap with spin–orbit coupling, each band edge is moved as the coupling moves it in r²SCAN.", "Excitons absorb light below this gap: by some tens of meV in a covalent semiconductor, by up to several tenths of an eV in an oxide, and by 1 to 4 eV where molecular ions or separate groups, such as NO₂⁻ or VO₄³⁻, hold them.", "Coordinates of k are in the reciprocal axes of the conventional cell."], "structure": {"cell": {"a": 6.281, "b": 9.171, "c": 4.164, "beta": 99}, "sites": [["Ba", "2a", 0, 0, 0], ["Zn", "2b", 0, 0.4027, 0.5], ["B", "4c", 0.1725, 0.6915, 0.3748], ["O", "2b", 0, 0.7593, 0.5], ["O", "4c", 0.1999, 0.2776, 0.7821], ["O", "4c", 0.2122, 0.5465, 0.4103]], "relaxed_in": "r²SCAN", "starting_structure": "a calculated one, made by putting other elements into a structure from the Materials Project or the Crystallography Open Database and relaxing it with the learned potential PET-OMat"}, "values": {"band_gap_eV": 6.69, "gap_type": "indirect", "valence_top_at": "near k = (0.71, 0, −0.29)", "conduction_bottom_at": "Γ", "least_direct_gap_eV": 7.15, "least_direct_gap_at": "Γ", "numerical_error_eV": 0.28, "quasiparticle_weight_at_valence_top": 0.8, "quasiparticle_weight_at_conduction_bottom": 0.86, "gap_between_the_same_states_in_r²SCAN_eV": 4.17, "gap_between_the_same_states_with_bare_exchange_eV": 14.2, "band_gap_with_spin_orbit_eV": 6.69, "least_direct_gap_with_spin_orbit_eV": 7.14}, "ground_state": {"method": "r²SCAN", "program": "dft", "energy_above_hull_meV_per_atom": 9, "band_gap_eV": 4.17, "magnetic_order": "none"}, "notes_on_the_results": {"notes": ["On 48 k-points, with the screening and the empty bands cut off at 100 eV, G₀W₀'s gap is an unconverged 6.10 eV between the two states that form the edges with the basis correction, but before the bands mix. Extrapolating the mesh, from 24 and 48 points, changes that by −0.01 eV. The DFT code's own correction for the incomplete basis, taken from two further runs on that finer mesh, one without it and one with it and with the program's own choice of bands and screening cutoff, changes it by +0.68 eV. The self-energy's off-diagonal terms, which let the bands mix, are from one more run on that mesh, and change the gap by −0.08 eV. An edge lies between the mesh's points, where the correction is interpolated. The numerical error is about ±0.28 eV, mostly from the basis. The basis's share of that error isn't measured for this crystal, but is taken as 40% of the correction, and at least 0.25 eV. That of the mixing isn't estimated, and is left out.", "Where r²SCAN mixes Zn's filled 3d levels into the valence top, the off-diagonal terms can undo part of that and raise the top, though no second code has checked by how much.", "The weights Z, the gaps between the same states and any remark on the bands' order are for the states before they mix.", "The compact d levels of Zn converge very slowly with the basis in GW, so where they form a band edge, the gap rests on the DFT code's correction for that basis, and may be off by a few tenths of an eV. Its accuracy isn't established for Zn, where the error may be larger.", "Spin–orbit coupling changes r²SCAN's gap by under 0.02 eV.", "The quasiparticle equation is linearised, but for the off-diagonal terms' effect, which is the difference between its roots with and without them. The weights Z are from the runs without the basis correction.", "The DFT code gives the quasiparticle levels and their correction for the basis, and our own scripts extrapolate them in k-points and interpolate them onto a denser mesh of k-points."]}, "run_times": {"this_property": ["G₀W₀@r²SCAN quasiparticle energies with their ground state, 2 runs (9 atoms, 298 bands, 100 eV screening cutoff): 16 s (24 k-points) and 33 s (48 k-points) on 4 vCPUs (AMD EPYC).", "r²SCAN single point with band energies, 2 runs (9 atoms, 80 k-points): 7 s (bands at 15 k-points) and 10 s (bands at 2 k-points) on 4 vCPUs (Intel Xeon).", "G₀W₀@r²SCAN quasiparticle energies without the basis correction, with their ground state (9 atoms, 48 k-points, 298 bands, 100 eV screening cutoff): 82 s on 4 vCPUs (Intel Xeon).", "G₀W₀@r²SCAN quasiparticle energies with the basis correction, with their ground state (9 atoms, 48 k-points, 193 bands, 101 eV screening cutoff): 85 s on 4 vCPUs (Intel Xeon).", "G₀W₀@r²SCAN quasiparticle energies with the basis correction and off-diagonal terms, with their ground state (9 atoms, 48 k-points, 193 bands, 101 eV screening cutoff): 53 s on 4 vCPUs (Intel Xeon).", "r²SCAN+SOC single point with band energies (9 atoms, 80 k-points, with a search for the band edges over many further k-points): 16 s on 16 vCPUs (Intel Xeon).", "Together these used 23 vCPU-minutes."]}}